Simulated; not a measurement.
{"formula": "BaTiV2O8", "space_group": "P-3m1", "property": "spin–orbit splittings at the band edges", "method": {"name": "r²SCAN with spin–orbit coupling", "program": "dft", "known_error": "In our tests on 11 semiconductors with no atom heavier than tellurium, r²SCAN's split-off energies were typically 5% under the measured ones (in Carrier and Wei, arXiv:cond-mat/0403409), while its gaps are usually too narrow, and its spin splittings have had only one test against measurement (Sakano et al., arXiv:1205.3005)."}, "notes": ["The bands, and so the gap, were made self-consistent with spin–orbit coupling, with no atom moved.", "The crystal has an inversion, which with time reversal keeps every level twofold, so no band's spins are split.", "The remaining notes are on the crystal's structure and ground state.", "In our tests on thirteen oxides of pentavalent V, the gap in r²SCAN was from 13% narrower than the measured one to 30% wider, and more often wider."], "values": {"r²SCAN_gap_without_the_coupling_eV": 2.67, "r²SCAN_gap_with_the_coupling_eV": 2.66, "valence_top_at": "Γ", "conduction_bottom_at": "Γ", "valence_spin_splitting_meV": 0, "valence_spin_splitting_coefficient_α_eV_Å": 0, "conduction_spin_splitting_meV": 0, "conduction_spin_splitting_coefficient_α_eV_Å": 0}, "structure": {"cell": {"a": 5.505, "c": 7.115}, "sites": [["Ba", "1a", 0, 0, 0], ["Ti", "1b", 0, 0, 0.5], ["V", "2d", "1/3", "2/3", 0.2603], ["O", "2d", "1/3", "2/3", 0.029], ["O", "6i", 0.1607, 0.8393, 0.3331]], "relaxed_in": "r²SCAN", "starting_structure": "a calculated one, made by putting other elements into a structure from the Materials Project or the Crystallography Open Database and relaxing it with the learned potential PET-OMat"}, "ground_state": {"method": "r²SCAN", "program": "dft", "energy_above_hull_meV_per_atom": 0, "magnetic_order": "none"}, "notes_on_the_results": {"notes": ["Without the coupling, neither edge is a threefold level that lies clear of the other bands, so no split-off energy is given."]}, "run_times": {"this_property": ["r²SCAN+SOC single point with band energies (12 atoms, 4×4×4 k-mesh, with a search for the band edges over many further k-points): 8 s on 16 vCPUs (AMD EPYC)."]}}